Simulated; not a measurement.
{"formula": "UNp2HfN4", "space_group": "P2/m", "property": "electric field gradients and quadrupole couplings", "method": {"name": "r²SCAN", "program": "dft", "known_error": "In our tests on 74 crystals, none a known magnet or with a U, 83 quadrupole couplings lay typically 10% from the measured ones, but small ones can be far off, and in four salts with nearly degenerate d orbitals Fe's Mössbauer splittings were mostly 1.6 to 3 times too large."}, "notes": ["The gradients are for atoms at rest. Vzz is the tensor's principal value of largest size. A coupling is the size of eQVzz/h, for the isotope's tabulated quadrupole moment Q (Stone, IAEA, INDC(NDS)-0833, 2021). A site's number counts its element's sites in the structure's order.", "Spin–orbit coupling is left out, which can move the gradients at and beside U, Np and Hf. In our tests it moved some heavy elements' by next to nothing, and Bi's in Bi₂Se₃ by over half.", "The remaining notes are on the crystal's structure and ground state.", "A partly filled 5f shell has several states in r²SCAN, and a calculation can end in one that is up to 0.1 eV per atom above the lowest, with another gap and another ranking of the magnetic orders. In our tests, r²SCAN's volumes for metals with moments on uranium, plutonium or americium ran from 6% too small to 15% too large. In our tests against measurement, r²SCAN bound U₂N₃ too strongly, by 0.12 to 0.15 eV per atom, though it had UN's formation energy right.", "The ground state's moments on uranium and neptunium are the spins alone, without the orbital moments that spin–orbit coupling brings. The real moments on uranium and neptunium, and their order, may be quite different, and in many such metals they vanish.", "DFT can miss strong correlation in the 5f bands of uranium and neptunium, so the real states at the Fermi level may be quite different.", "r²SCAN can give a metal moments that are too large, or that the real one lacks, and can choose the wrong order."], "caution": "Some of these results are doubtful; see the notes after them.", "values": {"sites": {"U": {"Vzz_1e21_V_per_m2": null}, "Np1": {"Vzz_1e21_V_per_m2": null}, "Np2": {"Vzz_1e21_V_per_m2": null}, "Hf": {"Vzz_1e21_V_per_m2": -9.02, "asymmetry": 0.23, "isotope": "177Hf", "quadrupole_coupling_size_MHz": 735, "highest_NQR_line_MHz": 157}, "N1": {"Vzz_1e21_V_per_m2": -1.44, "asymmetry": 0.27, "Vzz_axis": "along its bonds to Np and U", "isotope": "14N", "quadrupole_coupling_size_MHz": 0.712, "highest_NQR_line_MHz": 0.581}, "N2": {"Vzz_1e21_V_per_m2": 1.3, "asymmetry": 0.03, "Vzz_axis": "towards a neighbouring Hf", "isotope": "14N", "quadrupole_coupling_size_MHz": 0.643, "highest_NQR_line_MHz": 0.488}}}, "structure": {"cell": {"a": 5.894, "b": 3.366, "c": 5.91, "beta": 108.75}, "sites": [["U", "1a", 0, 0, 0], ["Np", "1f", 0, 0.5, 0.5], ["Np", "1g", 0.5, 0, 0.5], ["Hf", "1e", 0.5, 0.5, 0], ["N", "2m", 0.269, 0, 0.7795], ["N", "2n", 0.2573, 0.5, 0.2255]], "relaxed_in": "r²SCAN", "starting_structure": "a calculated one from the Alexandria database"}, "ground_state": {"method": "r²SCAN", "program": "dft", "energy_above_hull_meV_per_atom": 2, "magnetic_order": "antiferromagnetic"}, "notes_on_the_results": {"notes": ["In 10²¹ V/m², Vzz comes out as +27.8 (asymmetry 0.38) at U, −11.8 (asymmetry 0.09) at Np1 and −20.7 (asymmetry 0.35) at Np2. That isn't given as a value, since the f shell may be partly filled, and this calculation can't be relied on for which of its orbitals are filled.", "By Löwdin's projections, N1's p orbital along the axis of Vzz holds 1.36 electrons, and the two across it 1.35 each on average; N2's p orbital along the axis of Vzz holds 1.32 electrons, and the two across it 1.34 each on average. These counts move charge from anions to cations, so they compare only between sites with like neighbours, and to about 0.03 electron. In our tests an imbalance of under 0.2 electron followed the gradient poorly.", "At Hf, a coarser mesh of k-points may change the gradient by up to a quarter, or by 0.04 × 10²¹ V/m² where it is small.", "The gradients are those of the magnetic state, whose order, uneven filling of the orbitals or slight distortion can give a site a gradient or an asymmetry that the structure's symmetry forbids. Where it makes a site's atoms differ, the largest is given. Vzz runs from +1.20 to +1.30 at N2. An NQR line leaves out the hyperfine field of that order, which would split it."]}, "run_times": {"this_property": ["r²SCAN single point with electric field gradients, 2 runs (16 atoms, spin-polarised): 83 s (400 k-points) and 5.3 min (840 k-points) on 16 vCPUs.", "r²SCAN single point (16 atoms, 480 k-points, spin-polarised): 3.0 min on 16 vCPUs (Intel Xeon).", "Together these used 2.6 vCPU-hours."]}}